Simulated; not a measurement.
{"formula": "KHoP4O12", "space_group": "C2/c", "property": "refractive index and optical absorption", "method": {"name": "r²SCAN by independent particles, moved to HSE06's gap, without excitons, local fields, phonons or spin–orbit coupling", "program": "our DFT code"}, "notes": ["The 4f electrons of Ho are held in the core, so every transition from or to them is missing, and the real crystal can absorb light below these onsets.", "The onsets share the error of HSE06's gap. In our tests on 19 crystals other than halides to which it gave over 6 eV, HSE06 missed the measured gap, mostly an edge of absorption, by 0.65 eV on average, and was usually too narrow.", "The remaining notes are on the crystal's structure and ground state.", "Ho is calculated as trivalent, with its 4f electrons held in the core, so their moment and levels are left out. Its PAW file is pslibrary's, regenerated with an added f projector that was set by agreement with VASP.", "The gap in r²SCAN is usually too narrow, but the 4f levels that are left out, above all Pr's and Tb's, can really lie inside a wide gap, and make the real one narrower still."], "structure": {"cell": {"a": 7.796, "b": 12.299, "c": 10.398, "beta": 111.1}, "sites": [["K", "4e", 0, 0.1837, 0.25], ["Ho", "4e", 0, 0.8809, 0.25], ["P", "8f", 0.0427, 0.3282, 0.9972], ["P", "8f", 0.2198, 0.4766, 0.4395], ["O", "8f", 0.0561, 0.2414, 0.6018], ["O", "8f", 0.0676, 0.429, 0.91], ["O", "8f", 0.0995, 0.3702, 0.4334], ["O", "8f", 0.1444, 0.01, 0.4176], ["O", "8f", 0.2135, 0.3003, 0.1149], ["O", "8f", 0.2195, 0.0289, 0.6796]], "relaxed_in": "r²SCAN", "starting_structure": "a calculated one from the Materials Project"}, "values": {"refractive_index_at_long_wavelengths": 1.61, "electronic_permittivity": 2.59, "refractive_index_at_589_nm": 1.62, "refractive_index_at_589_nm_by_polarisation": {"along b": 1.61, "at 7° from a": 1.61, "nearly perpendicular to the ab plane": 1.64}, "birefringence_at_long_wavelengths": 0.027, "birefringence_at_589_nm": 0.028, "abbe_number": 81, "onset_of_direct_absorption_at_1_per_μm_eV": 8.27, "onset_above_band_gap_eV": 0.8, "onset_of_direct_absorption_at_10_per_μm_eV": 9.03, "direct_absorption_at_589_nm_per_μm": 0, "efficiency_of_an_ideal_solar_cell_0.5_μm_thick_by_direct_absorption_percent": 0.0}, "ground_state": {"method": "r²SCAN", "program": "our DFT code", "energy_above_hull_meV_per_atom": 0, "magnetic_order_without_4f_moments": "none"}, "notes_on_the_results": {"notes": ["Every transition is moved up by 1.17 eV, which makes the least direct gap 7.47 eV, as in HSE06. That is also its band gap.", "The transition across r²SCAN's least direct gap, at Γ, is forbidden or nearly so: its Kane energy 2|p|²/m is under 0.01 eV. The first transition at that point whose mean Kane energy is 1 eV or more lies 1.04 eV higher.", "Direct absorption that is under 1 per μm, but can still matter in a thick piece, begins at the least direct gap of 7.47 eV.", "Some polarisation reaches 1 per μm at 8.01 eV, and at 8.42 eV all of them do, a spread of 0.40 eV. The first polarisation lies at 7° from c and the last along a, 75° apart.", "Up to 14 eV, the mean ε₂, smoothed, has a peak of 3.3 at 11.5 eV."], "on_the_method": {"known_error": "We have no test with 4f electrons held in the core, and in our tests on 54 other crystals with direct gaps over 1.2 eV, it missed the refractive index measured below the gap by 3% on average."}}, "run_times": {"this_property": ["Our DFT code, HSE06 single point with band energies (36 atoms, 12 k-points, bands at 5 k-points): 3.9 min on 16 vCPUs (AMD EPYC).", "Our DFT code, r²SCAN single point with independent-particle optics, 2 runs (36 atoms, 45 k-points): 22 s (1 k-point for the optics, 81 empty bands) and 5.2 min (119 empty bands) on 16 vCPUs (AMD EPYC).", "Together these used 2.5 vCPU-hours."]}}